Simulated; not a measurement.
{"formula": "CsBi2", "space_group": "Fd-3m", "property": "sound speeds, the Debye temperature, and rough estimates of the thermal conductivity", "method": {"name": "Christoffel's equation for sound, starting from the crystal as relaxed in r²SCAN", "program": "VASP 6.6.1", "run_in": "r²SCAN", "by_quantity": ["Debye temperature, longitudinal speed of sound, transverse speed of sound: r²SCAN, from the elastic constants"], "in_general": "The elastic constants, from strained cells in the ground state's own method, give the speeds and the Debye temperature. Cahill's model gives the conductivity of a glass, and Slack's formula a rough one for the crystal, with no scattering calculated and the anharmonicity guessed from Poisson's ratio. In our test on 51 measured crystals, with r²SCAN's elastic constants, Slack's was typically off by a factor of 2.6, either way. The ground state's own program gives the stresses. Our own scripts fit the elastic constants to them, and apply the published formulas."}, "structure": {"origin_choice": 2, "cell": {"a": 9.754}, "sites": [["Cs", "8a", 0.125, 0.125, 0.125], ["Bi", "16d", 0.5, 0.5, 0.5]], "relaxed_in": "r²SCAN", "starting_structure": "a calculated one from the Materials Project"}, "values": {"longitudinal_sound_speed_of_a_polycrystal_in_km/s": 2.42, "shear_sound_speed_of_a_polycrystal_in_km/s": 1.2, "Debye_mean_of_the_sound_speeds_in_km/s": 1.34, "highest_sound_speed_in_any_direction_in_km/s": 2.51, "lowest_sound_speed_in_any_direction_in_km/s": 1.12, "acoustic_impedance_of_a_polycrystal_in_MRayl": 19.0, "Debye_temperature_from_the_elastic_constants_in_K": 118, "least_lattice_thermal_conductivity_at_300_K_by_Cahill's_model_in_W/(m_K)": 0.23, "lattice_thermal_conductivity_at_300_K_by_Slack's_formula_in_W/(m_K)": null}, "notes_on_the_results": {"notes": ["Sound, from the elastic constants by VASP's r²SCAN: in a polycrystal 2.42 km/s lengthwise and 1.20 in shear, from a bulk modulus of 30.9 GPa, a shear modulus of 11.4 GPa and a density of 7.89 g/cm³. Its acoustic impedance is 19.0 MRayl.", "The three waves' speeds in km/s are 2.51, 1.12 and 1.12 along a. Over all directions they range from 1.12 to 2.51.", "Debye temperature: 118 K, from a mean speed of 1.34 km/s, which is over the single crystal's directions and weights the slowest waves most.", "Cahill's model gives 0.23 W/(m K) at 300 K for the conductivity that its lattice would have as a glass, which is roughly the least that it could have.", "In r²SCAN it is a metal, whose electrons carry and scatter heat, so Slack's estimate is left out."]}, "run_times": {"this_calculation": ["The learned potential PET-OMat, finite-difference Hessian to precondition DFT's relaxation, 2 runs (6 atoms): 7 s each on 4 vCPUs (Intel Xeon).", "VASP, r²SCAN relaxation in a fixed cell for the elastic constants, 2 runs (6 atoms, 10×10×10 k-mesh, 2 steps): 8.1 to 9.8 min each on 32 vCPUs (AMD EPYC).", "Together these used 9.6 vCPU-hours."]}}